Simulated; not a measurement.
{"series": "Binding of L, with a charge of −2, to give Pd(II) with 2 × L, at a net charge of −2", "what_changes": "the ligand L", "about": "These values are gathered from the members' own records, and the series may have further members that aren't given here. A pair of members is compared in the methods that have both. The methods disagree on it if two put it in opposite orders, each by more than any stated margin, and it's otherwise too close to tell if one is within that margin. Signs are counted likewise. A percentage is null where the mean size is within the margin. Agreement between methods doesn't show that they're right.", "quantities": [{"quantity": "log₁₀ K of binding, with 12 outer waters", "methods_and_checks": ["Single points in def2-TZVPD and SMD water, with any CCSD(T) in a local approximation (DLPNO) and near its basis limit, on B3LYP-D4's structures and vibrations of the lowest forms that a learned potential proposed, at 25 °C. Any CCSD(T) has ωB97M-V's outer waters. All methods share their arrangements, which scatter by about 6 kJ/mol a solute, so small differences between members may be chance. Against 553 binding constants that were measured, or follow from measured constants, ωB97M-V's values with 12 outer waters were 2.5 powers of ten off on average (50% of their mean size), with a mean error of +1.8. The other methods' average misses were: PBE0-D3(BJ) 3.3, r²SCAN-D4 2.9, CCSD(T) 2.5 (on 131). Between like-charged cases that differ only in the ion or the ligand, the 2741 changes were off by 67% of their measured mean size, and 92% of the 1754 of a power of ten or more had the right sign. Within one oxidation state, the 2708 changes were off by 67% of their measured mean size, and 92% of the 1736 of a power of ten or more had the right sign. The check of ωB97M-V, whose marks were 2 powers of ten, 50% and 85%, was missed."], "members": [{"member": "malonate, as C₃H₂O₄²⁻", "note": "[Pd(C₃H₂O₄)(H₂O)₂] + C₃H₂O₄²⁻ ⇌ [Pd(C₃H₂O₄)₂]²⁻ + 2 H₂O.", "ωB97M-V": 5.6, "PBE0-D3(BJ)": 5.8, "r²SCAN-D4": 5.9, "CCSD(T)": 6.1}, {"member": "oxalate, as C₂O₄²⁻", "note": "[Pd(C₂O₄)(H₂O)₂] + C₂O₄²⁻ ⇌ [Pd(C₂O₄)₂]²⁻ + 2 H₂O.", "ωB97M-V": 4.8, "PBE0-D3(BJ)": 4.9, "r²SCAN-D4": 4.4, "CCSD(T)": 5.2}, {"member": "sulfate, as SO₄²⁻", "note": "[Pd(SO₄)(H₂O)₃] + SO₄²⁻ ⇌ [Pd(SO₄)₂(H₂O)₂]²⁻ + H₂O.", "ωB97M-V": -2.8, "PBE0-D3(BJ)": -2.4, "r²SCAN-D4": -3.2, "CCSD(T)": -2.2}], "agreement": {"margin": 0.5, "all methods": {"on_each_member's_sign": {"agree": 3, "disagree": 0}, "on_each_pair's_order": {"agree": 3, "disagree": 0}}, "PBE0-D3(BJ) against ωB97M-V": {"on_each_member's_sign": {"agree": 3, "disagree": 0}, "on_each_pair's_order": {"agree": 3, "disagree": 0}, "mean_difference": 0.233, "mean_absolute_difference_as_percent_of_the_mean_size": 5.3, "mean_absolute_difference_in_changes_between_members_as_percent_of_their_mean_size": 3.6}, "r²SCAN-D4 against ωB97M-V": {"on_each_member's_sign": {"agree": 3, "disagree": 0}, "on_each_pair's_order": {"agree": 3, "disagree": 0}, "mean_difference": -0.167, "mean_absolute_difference_as_percent_of_the_mean_size": 8.3, "mean_absolute_difference_in_changes_between_members_as_percent_of_their_mean_size": 8.3}, "CCSD(T) against ωB97M-V": {"on_each_member's_sign": {"agree": 3, "disagree": 0}, "on_each_pair's_order": {"agree": 3, "disagree": 0}, "mean_difference": 0.5, "mean_absolute_difference_as_percent_of_the_mean_size": 11.4, "mean_absolute_difference_in_changes_between_members_as_percent_of_their_mean_size": 2.4}}}, {"quantity": "log₁₀ K of binding, with no outer waters", "methods_and_checks": ["Single points in def2-TZVPD and SMD water, with any CCSD(T) in a local approximation (DLPNO) and near its basis limit, on B3LYP-D4's structures and vibrations of the lowest forms that a learned potential proposed, at 25 °C. Each species' form was chosen by ωB97M-V, allowing for outer waters, and so needn't be its lowest without them, or in another method. Against 553 binding constants that were measured, or follow from measured constants, ωB97M-V's values with no outer waters were 9.3 powers of ten off on average (185% of their mean size), with a mean error of +9.3. The other methods' average misses were: PBE0-D3(BJ) 10.0, r²SCAN-D4 10.1, LC-ωPBE-D3(BJ) 10.4, CCSD(T) 9.1 (on 188). Between like-charged cases that differ only in the ion or the ligand, the 2741 changes were off by 121% of their measured mean size, and 93% of the 1754 of a power of ten or more had the right sign. Within one oxidation state, the 2708 changes were off by 120% of their measured mean size, and 93% of the 1736 of a power of ten or more had the right sign. The check of ωB97M-V, whose marks were 2 powers of ten, 50% and 85%, was missed."], "members": [{"member": "malonate, as C₃H₂O₄²⁻", "note": "[Pd(C₃H₂O₄)(H₂O)₂] + C₃H₂O₄²⁻ ⇌ [Pd(C₃H₂O₄)₂]²⁻ + 2 H₂O.", "ωB97M-V": 15.7, "PBE0-D3(BJ)": 16.4, "r²SCAN-D4": 17.5, "LC-ωPBE-D3(BJ)": 16.2, "CCSD(T)": 16.2}, {"member": "oxalate, as C₂O₄²⁻", "note": "[Pd(C₂O₄)(H₂O)₂] + C₂O₄²⁻ ⇌ [Pd(C₂O₄)₂]²⁻ + 2 H₂O.", "ωB97M-V": 16.0, "PBE0-D3(BJ)": 16.5, "r²SCAN-D4": 17.7, "LC-ωPBE-D3(BJ)": 16.4, "CCSD(T)": 16.4}, {"member": "sulfate, as SO₄²⁻", "note": "[Pd(SO₄)(H₂O)₃] + SO₄²⁻ ⇌ [Pd(SO₄)₂(H₂O)₂]²⁻ + H₂O.", "ωB97M-V": 9.4, "PBE0-D3(BJ)": 10.4, "r²SCAN-D4": 11.6, "LC-ωPBE-D3(BJ)": 9.5, "CCSD(T)": 10.0}], "agreement": {"margin": 0.5, "all methods": {"on_each_member's_sign": {"agree": 3, "disagree": 0}, "on_each_pair's_order": {"agree": 2, "disagree": 0, "too_close_to_tell": 1}}, "PBE0-D3(BJ) against ωB97M-V": {"on_each_member's_sign": {"agree": 3, "disagree": 0}, "on_each_pair's_order": {"agree": 2, "disagree": 0, "too_close_to_tell": 1}, "mean_difference": 0.733, "mean_absolute_difference_as_percent_of_the_mean_size": 5.4, "mean_absolute_difference_in_changes_between_members_as_percent_of_their_mean_size": 7.6}, "r²SCAN-D4 against ωB97M-V": {"on_each_member's_sign": {"agree": 3, "disagree": 0}, "on_each_pair's_order": {"agree": 2, "disagree": 0, "too_close_to_tell": 1}, "mean_difference": 1.9, "mean_absolute_difference_as_percent_of_the_mean_size": 13.9, "mean_absolute_difference_in_changes_between_members_as_percent_of_their_mean_size": 7.6}, "LC-ωPBE-D3(BJ) against ωB97M-V": {"on_each_member's_sign": {"agree": 3, "disagree": 0}, "on_each_pair's_order": {"agree": 2, "disagree": 0, "too_close_to_tell": 1}, "mean_difference": 0.333, "mean_absolute_difference_as_percent_of_the_mean_size": 2.4, "mean_absolute_difference_in_changes_between_members_as_percent_of_their_mean_size": 6.1}, "CCSD(T) against ωB97M-V": {"on_each_member's_sign": {"agree": 3, "disagree": 0}, "on_each_pair's_order": {"agree": 2, "disagree": 0, "too_close_to_tell": 1}, "mean_difference": 0.5, "mean_absolute_difference_as_percent_of_the_mean_size": 3.6, "mean_absolute_difference_in_changes_between_members_as_percent_of_their_mean_size": 3.0}}}, {"quantity": "the product's shortest bond from the centre to that ligand, in Å", "methods_and_checks": ["B3LYP-D4 in C-PCM water, with no outer waters. Each species' form was chosen by ωB97M-V, allowing for outer waters, and so needn't be its lowest without them, or in another method."], "members": [{"member": "malonate, as C₃H₂O₄²⁻", "note": "In [Pd(C₃H₂O₄)₂]²⁻.", "B3LYP-D4": 2.02}, {"member": "oxalate, as C₂O₄²⁻", "note": "In [Pd(C₂O₄)₂]²⁻.", "B3LYP-D4": 2.024}, {"member": "sulfate, as SO₄²⁻", "note": "In [Pd(SO₄)₂(H₂O)₂]²⁻.", "B3LYP-D4": 2.02}]}]}